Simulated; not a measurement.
{"formula": "YScO3", "space_group": "Pnma", "property": "a calculation that gave no result", "of": {"calculation": "a search for hops in a learned potential", "settings": {"ion": "Y", "by": "interstitial"}}, "method": {"name": "a search for hops in a learned potential, for the crystal as relaxed in r²SCAN", "program": "UPET 0.3.1, and the DFT code"}, "notes": ["The remaining notes are on the crystal's structure and ground state.", "The gap in r²SCAN is typically 20 to 30% too narrow, by our tests."], "structure": {"cell": {"a": 5.712, "b": 7.911, "c": 5.421}, "sites": [["Y", "4c", 0.0631, 0.25, 0.4803], ["Sc", "4a", 0, 0, 0], ["O", "4c", 0.4433, 0.25, 0.6292], ["O", "8d", 0.1939, 0.5677, 0.691]], "relaxed_in": "r²SCAN", "starting_structure": "a calculated one from the Materials Project"}, "ground_state": {"method": "r²SCAN", "program": "dft", "energy_above_hull_meV_per_atom": 15, "magnetic_order": "none"}, "notes_on_the_results": {"notes": ["No barrier is given for interstitial Y, since the search in the learned potential failed to reach the saddle of a hop that may decide the barrier, and a second search, in PET-OMat, gave no sound path either. So DFT had no sound path to calculate. The search ran in the learned potential PET-MAD, in a supercell of 80 atoms that repeats every 10.8 Å, with the crystal's lattice held. The interstitial and its saddles were then relaxed again in a cell of 320 atoms (15.8 Å), whose energies are given. The potential has no notion of charge. The interstitial can rest in several forms. The lowest turned up only along one of the paths, and is at (0.09, 0.06, 0.93), with 4 O at 2.07 to 2.41 Å, 2 more O at 2.44 to 2.61 Å and 1 Sc at 2.77 Å (1 atom of Sc has moved 2.0 Å). Form A, which is as low, is at (0.21, 0.15, 0.93), with 5 O at 2.06 to 2.35 Å, 1 more O at 2.80 Å and 3 Sc at 2.83 to 3.12 Å (1 atom of Sc has moved 1.1 Å). Form B, which is 0.97 eV higher, is at (0.21, 0.25, 0.88), with 6 O at 2.07 to 2.39 Å and 2 Sc at 2.80 Å. Form C, which is 1.39 eV higher, is at (0.14, 0.62, 0.47), with 5 O at 2.10 to 2.43 Å, 2 more O at 2.50 to 2.59 Å and 3 Sc at 2.77 to 3.17 Å. Energies are counted from the interstitial's lowest form. The interstitial's lowest hops are one from form A to form B, of 0.81 Å along ⟨021⟩, with its saddle at 1.00 eV; one from form C to form C, in which 2 atoms move together, by 1.59 and 1.59 Å, at 1.49 eV; one from form A to form B, in which 2 atoms move together, by 3.20 and 2.13 Å, at 1.88 eV; one from form A to form C, in which 2 atoms move together, by 3.20 and 1.59 Å, at 1.91 eV; another from form A to form C, in which 2 atoms move together, by 3.20 and 1.59 Å, at 1.93 eV. Of 40 candidate hops, 20 were followed to a saddle, and 6 of those proved to be several hops in a row. As the potential relaxes them, without DFT, the hops that it followed to a saddle cross the crystal along a at 1.88 eV, which fails a check and may be far off. That figure doesn't count as a value. Halfway along, and roughly relaxed by the potential in the smaller cell, 2 hops whose saddles weren't reached lie at 1.04 eV (though its saddle is probably over 1.09) and 1.15 eV. The search broke down there, so that is no result. One of their bands had its highest image at 8.30 eV when given up, which is no result either. The search was then repeated with PET-OMat as the potential. As the potential relaxes them, without DFT, the hops that it followed to a saddle cross the crystal along a at 0.04 eV, which fails a check and may be far off. That figure doesn't count as a value. Halfway along, and roughly relaxed by the potential in the smaller cell, 2 hops whose saddles weren't reached lie at 0.04 eV and 0.15 eV. The search broke down there, so that is no result. One of their bands had its highest image at 46.93 eV when given up, which is no result either. Every barrier, place, length and energy here, but the perfect crystal's, comes from structures that the learned potential relaxed and DFT didn't. Fixed settings of the search for hops, unless a run says otherwise: BFGS relaxes the defect's forms to 0.015 eV/Å or for 150 steps, whichever comes first. A band starts with 5 to 9 images between its ends, and has springs of 1 eV/Å² and the improved tangent. FIRE moves it to 0.3 eV/Å or for 25 steps, and then, with its top image climbing and looser limits for the others, to 0.04 eV/Å or for 80 steps. A band that passes a resting place is split there. A top image that hasn't settled is then moved on its own, by BFGS. A hop is given up if its ends relax to other places, if over 0.12 eV/Å is left on its top image, or if an atom jumps over 2.2 Å between images. In a larger cell BFGS relaxes each form and saddle to 0.01 eV/Å or for 110 steps, with a saddle kept from moving along its band. Any band still running 120 minutes into the search is stopped, and so is any relaxation at 180 minutes. Within one search, any second potential only recalculates the energies, with no atom moved, and its figures aren't given here."]}, "run_times": {"this_calculation": ["The learned potential PET-MAD, relaxations and nudged elastic bands for an interstitial's hops (81 atoms, at least 20 paths, minima and saddles relaxed again with 321 atoms): 2.1 h on 16 vCPUs (AMD EPYC).", "The learned potential PET-OMat, relaxations and nudged elastic bands for an interstitial's hops (81 atoms, at least 17 paths, minima and saddles relaxed again with 321 atoms): 1.8 h on 16 vCPUs (AMD EPYC).", "Together these used 61 vCPU-hours."]}}